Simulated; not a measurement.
{"formula": "Ag2ZnGeTe4", "space_group": "I-4", "property": "second-order optical susceptibility", "method": {"name": "r²SCAN perturbation theory to third order, for the electrons at low frequency with the ions held, on the structure from r²SCAN+rVV10", "program": "The DFT code, with our own scripts for the figures over directions", "known_error": "The error of these figures isn't known, since our tests against measurement counted no such run."}, "notes": ["The response has local fields but no excitons, and keeps r²SCAN's own gap, which is about 0.4 eV on its k-mesh, though a mesh can miss the band edges.", "A direction in square brackets is a lattice vector's.", "If spin–orbit coupling, which this response leaves out, makes the real gap narrower than r²SCAN's is without it, the electrons' response is probably larger, and if it closes or inverts the gap these values don't hold.", "The remaining notes are on the crystal's structure and ground state.", "The ground state's two gaps alone don't show whether spin–orbit coupling has inverted the bands.", "r²SCAN+rVV10 puts Cu's and Ag's filled d levels too high, so such a compound's gap is typically 0.6 to 1.1 eV too narrow, and can close.", "With spin–orbit coupling a gap in r²SCAN+rVV10 is usually too narrow, unless the bands are inverted, so it needn't be nearer the real one than the gap without."], "caution": "Some of these results are doubtful; see the notes after them.", "structure": {"cell": {"a": 6.319, "c": 12.005}, "sites": [["Ag", "2a", 0, 0, 0], ["Ag", "2c", 0, 0.5, 0.25], ["Zn", "2b", 0, 0, 0.5], ["Ge", "2d", 0, 0.5, 0.75], ["Te", "8g", 0.2305, 0.2534, 0.6242]], "relaxed_in": "r²SCAN+rVV10", "starting_structure": "a calculated one, made by putting other elements into a structure from the Materials Project or the Crystallography Open Database and relaxing it with the learned potential PET-OMat"}, "values": {"powder_d_pm_per_V": null, "largest_d_with_pump_and_harmonic_polarised_alike_pm_per_V": null}, "ground_state": {"method": "r²SCAN+rVV10", "program": "dft", "energy_above_hull_meV_per_atom": 0, "magnetic_order": "none"}, "notes_on_the_results": {"notes": ["This run failed a check, so its figures are only in these notes, as calculated, and aren't given as values. In r²SCAN+rVV10 the least direct gap is only 0.43 eV, under our limit of 0.7 eV, below which a response of third order depends strongly on the gap, and may not be converged.", "d = χ⁽²⁾/2 in pm/V, with x, y and z along a, b and c: d₁₄ = +422, d₃₁ = +6.79, and symmetry gives the rest.", "Kurtz and Perry's root mean square over orientations, as for a powder, is 357 pm/V. With the pump and its harmonic polarised alike, d reaches 487 pm/V, along [221].", "The electrons' refractive index at low frequency is 3.400 for light polarised across c and 3.486 along it. Miller's ratio, the powder's d over the cube of the mean susceptibility of 10.8, is 0.286 pm/V. The run bounds its own numerical error at 0.45 pm/V in an entry of d."]}, "run_times": {"this_property": ["r²SCAN DFPT Raman tensors and χ⁽²⁾ with their ground state (8 atoms, 4×4×4 k-mesh, 9×9×9 k-mesh for the density and further k-points of its own for the field's response): 61 s on one H100 GPU."]}}